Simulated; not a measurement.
{"formula": "Y4PS3", "space_group": "Pm-3m", "property": "electric field gradients and quadrupole couplings", "method": {"name": "r²SCAN", "program": "dft", "known_error": "In our tests on 74 crystals, 83 quadrupole couplings of various elements lay typically 10% from the measured ones, and within 25% four times in five, though small ones can be far off."}, "notes": ["The gradients are for atoms at rest. Vzz is the tensor's principal value of largest size. A coupling is the size of eQVzz/h, for the isotope's tabulated quadrupole moment Q (Stone, IAEA, INDC(NDS)-0833, 2021). A site's number counts its element's sites in the structure's order."], "caution": "Some of these results are doubtful; see the notes after them.", "values": {"sites": {"Y1": {"Vzz_1e21_V_per_m2": 0.0}, "Y2": {"Vzz_1e21_V_per_m2": -6.22, "asymmetry": 0.0}, "P": {"Vzz_1e21_V_per_m2": 0.0}, "S": {"Vzz_1e21_V_per_m2": 0.66, "asymmetry": 0.0, "Vzz_axis": "along ⟨100⟩ (towards a neighbouring Y)", "isotope": "33S", "quadrupole_coupling_size_MHz": 1.1, "highest_NQR_line_MHz": 0.55}}}, "structure": {"cell": {"a": 5.563}, "sites": [["Y", "1a", 0, 0, 0], ["Y", "3c", 0, 0.5, 0.5], ["P", "1b", 0.5, 0.5, 0.5], ["S", "3d", 0.5, 0, 0]], "relaxed_in": "r²SCAN", "starting_structure": "a calculated one from the Alexandria database"}, "ground_state": {"method": "r²SCAN", "program": "dft", "energy_above_hull_meV_per_atom": 1, "magnetic_order": "none"}, "notes_on_the_results": {"notes": ["Among the atoms of S, Vzz lies along 3 different directions.", "By Löwdin's projections, S's p orbital along the axis of Vzz holds 1.58 electrons, and the two across it 1.58 each on average. These counts move charge from anions to cations, so they compare only between sites with like neighbours, and to about 0.03 electron. In our tests an imbalance of under 0.2 electron followed the gradient poorly.", "At Y2, a coarser mesh of k-points may change the gradient by up to a quarter, or by 0.04 × 10²¹ V/m² where it is small."]}, "run_times": {"this_property": ["r²SCAN single point with electric field gradients, 2 runs (8 atoms): 8 s (1,024 k-points) and 17 s (2,916 k-points) on 4 vCPUs (AMD EPYC).", "r²SCAN single point (8 atoms, 500 k-points): 6 s on 4 vCPUs (AMD EPYC).", "Together these used 2.1 vCPU-minutes."]}}